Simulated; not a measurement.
{"formula": "ZrOsP", "space_group": "P-62m", "property": "Bader charges", "method": {"name": "r²SCAN, with Bader's analysis of the density", "program": "our DFT code", "known_error": "In our tests on over 100 crystals, our DFT code's and VASP's mean charges of an element differed by 0.01 e in the median, and by about 0.3 e at most, in perchlorates, where our DFT code's match a calculation with all the electrons."}, "notes": ["Sites are numbered by element in the order of the structure's list, and are given only where an element's atoms differ by 0.05 e or more.", "A Bader charge is not an oxidation state: in a salt it's usually smaller, and in an alloy it also counts how the atoms share the space.", "Our own script averages the atoms' charges, and gives any maximum of the density on a bond between two like atoms of a non-metal or metalloid to those atoms.", "Electrons between the atoms, as in an electride, count as an atom's unless the density has a maximum there.", "The values leave out spin–orbit coupling.", "The remaining notes are on the crystal's structure and ground state.", "A real form can lie above another if it is made at high pressure or temperature. DFT can also misrank two forms, as r²SCAN puts rutile above anatase, and hcp Co above bcc."], "caution": "The crystal's structure or ground state is in some doubt; see the notes after the results.", "values": {"mean_charges_e": {"Zr": 1.68, "Os": -0.66, "P": -1.02}, "charges_of_unlike_sites_e": {"P1": -0.64, "P2": -1.21}, "mean_basin_volumes_Å3": {"Zr": 12.5, "Os": 17.9, "P": 15.6}}, "structure": {"cell": {"a": 6.423, "c": 3.864}, "sites": [["Zr", "3f", 0.4168, 0, 0], ["Os", "3g", 0.7535, 0, 0.5], ["P", "1a", 0, 0, 0], ["P", "2d", "1/3", "2/3", 0.5]], "relaxed_in": "r²SCAN", "starting_structure": "a calculated one from the Materials Project"}, "ground_state": {"method": "r²SCAN", "program": "our DFT code", "energy_above_hull_meV_per_atom": 26, "magnetic_order": "none"}, "notes_on_the_results": {"notes": ["The remaining notes are on the crystal's structure and ground state.", "Another structure of this formula, one from the Materials Project in space group Pnma, lies 15 meV per atom below the crystal."]}, "run_times": {"this_property": ["Our DFT code, r²SCAN single point with Bader charges (9 atoms, 832 k-points): 35 s on 4 vCPUs (AMD EPYC)."]}}